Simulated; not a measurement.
{"series": "The resistance that guests add to the Σ5 (210)[001] symmetric tilt boundary of Ir (fcc)", "what_changes": "the guest", "about": "These values are gathered from the members' own records, and the series may have further members that aren't given here. A pair of members is compared in the methods that have both. The methods disagree on it if two put it in opposite orders, each by more than any stated margin, and it's otherwise too close to tell if one is within that margin. Signs are counted likewise. A percentage is null where the mean size is within the margin. Agreement between methods doesn't show that they're right.", "quantities": [{"quantity": "the added specific resistance at 1.21 guests per nm², in fΩ m²", "methods_and_checks": [{"for": ["Ag", "Al", "B", "C", "Cl", "Cu", "F", "H", "Mg", "Mo", "N", "O", "P", "Ru", "S", "Sc", "Si", "Sn", "Ta", "Ti", "W", "Zn"], "about": "Landauer transmission from plane-wave DFT, in r²SCAN, PBEsol, LAK (the meta-GGA of Lebeda, Aschebrock and Kümmel) and PBEsol+SOC (with spin–orbit coupling), across one flat, ordered boundary that r²SCAN relaxed from potentials' proposals. The resistance leaves out the perfect crystals' ballistic one. We found no usable measurement of what a known amount of an impurity adds to a boundary's resistance. On elemental metals' clean boundaries this method missed its lab check, as in earlier studies, since real polycrystals resisted up to several times as much. The guests are an ordered array, relaxed from the lowest site that a dilute search found."}, {"for": ["Co", "Mn"], "about": "The resistance leaves out the perfect crystals' ballistic one. We found no usable measurement of what a known amount of an impurity adds to a boundary's resistance. On elemental metals' clean boundaries this method missed its lab check, as in earlier studies, since real polycrystals resisted up to several times as much. The guests are an ordered array, relaxed from the lowest site that a dilute search found."}], "members": [{"member": "Ag", "note": "The clean boundary has 0.456 fΩ m² in r²SCAN. In r²SCAN and PBEsol and LAK and PBEsol+SOC this cell or the clean one lacks the second, refined self-consistent run, so their difference is less sure.", "r²SCAN": 0.059, "PBEsol": 0.054, "LAK": 0.064, "PBEsol+SOC": 0.059}, {"member": "Al", "note": "The clean boundary has 0.456 fΩ m² in r²SCAN. In r²SCAN and PBEsol and LAK and PBEsol+SOC this cell or the clean one lacks the second, refined self-consistent run, so their difference is less sure.", "r²SCAN": 0.116, "PBEsol": 0.111, "LAK": 0.122, "PBEsol+SOC": 0.105}, {"member": "B", "note": "The clean boundary has 0.456 fΩ m² in r²SCAN. In r²SCAN and PBEsol and LAK and PBEsol+SOC this cell or the clean one lacks the second, refined self-consistent run, so their difference is less sure.", "r²SCAN": 0.0, "PBEsol": 0.0, "LAK": -0.003, "PBEsol+SOC": 0.004}, {"member": "C", "note": "The clean boundary has 0.456 fΩ m² in r²SCAN. In r²SCAN and PBEsol and LAK and PBEsol+SOC this cell or the clean one lacks the second, refined self-consistent run, so their difference is less sure. In the transmission's longer slab r²SCAN leaves a force of 0.10 eV/Å on a relaxed atom.", "r²SCAN": 0.007, "PBEsol": 0.006, "LAK": 0.004, "PBEsol+SOC": 0.011}, {"member": "Cl", "note": "The clean boundary has 0.458 fΩ m² in r²SCAN. In r²SCAN and LAK and PBEsol+SOC this cell or the clean one lacks the second, refined self-consistent run, so their difference is less sure.", "r²SCAN": 0.046, "PBEsol": 0.042, "LAK": 0.048, "PBEsol+SOC": 0.045}, {"member": "Co", "r²SCAN": 0.062, "PBEsol": 0.037, "LDA": 0.031}, {"member": "Cu", "note": "The clean boundary has 0.456 fΩ m² in r²SCAN. In r²SCAN and PBEsol and LAK and PBEsol+SOC this cell or the clean one lacks the second, refined self-consistent run, so their difference is less sure. In the transmission's longer slab r²SCAN leaves a force of 0.11 eV/Å on a relaxed atom.", "r²SCAN": 0.118, "PBEsol": 0.112, "LAK": 0.125, "PBEsol+SOC": 0.11}, {"member": "F", "note": "The clean boundary has 0.458 fΩ m² in r²SCAN. In r²SCAN and PBEsol and LAK and PBEsol+SOC this cell or the clean one lacks the second, refined self-consistent run, so their difference is less sure. In the transmission's longer slab r²SCAN leaves a force of 0.10 eV/Å on a relaxed atom.", "r²SCAN": 0.153, "PBEsol": 0.145, "LAK": 0.159, "PBEsol+SOC": 0.135}, {"member": "H", "note": "The clean boundary has 0.458 fΩ m² in r²SCAN. In r²SCAN and LAK and PBEsol+SOC this cell or the clean one lacks the second, refined self-consistent run, so their difference is less sure.", "r²SCAN": -0.008, "PBEsol": -0.008, "LAK": -0.01, "PBEsol+SOC": -0.008}, {"member": "Mg", "note": "The clean boundary has 0.456 fΩ m² in r²SCAN. In r²SCAN and PBEsol and LAK and PBEsol+SOC this cell or the clean one lacks the second, refined self-consistent run, so their difference is less sure.", "r²SCAN": 0.078, "PBEsol": 0.071, "LAK": 0.082, "PBEsol+SOC": 0.071}, {"member": "Mn", "r²SCAN": 0.058, "PBEsol": 0.041, "LDA": 0.037}, {"member": "Mo", "note": "The clean boundary has 0.456 fΩ m² in r²SCAN. In r²SCAN and PBEsol and LAK and PBEsol+SOC this cell or the clean one lacks the second, refined self-consistent run, so their difference is less sure.", "r²SCAN": 0.07, "PBEsol": 0.067, "LAK": 0.073, "PBEsol+SOC": 0.066}, {"member": "N", "note": "The clean boundary has 0.458 fΩ m² in r²SCAN. In r²SCAN and PBEsol and LAK and PBEsol+SOC this cell or the clean one lacks the second, refined self-consistent run, so their difference is less sure.", "r²SCAN": 0.055, "PBEsol": 0.049, "LAK": 0.058, "PBEsol+SOC": 0.05}, {"member": "O", "note": "The clean boundary has 0.458 fΩ m² in r²SCAN. In r²SCAN and PBEsol and LAK and PBEsol+SOC this cell or the clean one lacks the second, refined self-consistent run, so their difference is less sure.", "r²SCAN": 0.072, "PBEsol": 0.066, "LAK": 0.078, "PBEsol+SOC": 0.066}, {"member": "P", "note": "The clean boundary has 0.456 fΩ m² in r²SCAN. In r²SCAN and PBEsol and LAK and PBEsol+SOC this cell or the clean one lacks the second, refined self-consistent run, so their difference is less sure. In the transmission's longer slab r²SCAN leaves a force of 0.10 eV/Å on a relaxed atom.", "r²SCAN": 0.108, "PBEsol": 0.102, "LAK": 0.113, "PBEsol+SOC": 0.096}, {"member": "Ru", "note": "The clean boundary has 0.456 fΩ m² in r²SCAN. In r²SCAN the guest hardly binds to this boundary, if at all, so it wouldn't gather there. Its site lies 2.7 Å from the plane, inside a grain. In r²SCAN and PBEsol and LAK and PBEsol+SOC this cell or the clean one lacks the second, refined self-consistent run, so their difference is less sure.", "r²SCAN": 0.027, "PBEsol": 0.025, "LAK": 0.028, "PBEsol+SOC": 0.025}, {"member": "S", "note": "The clean boundary has 0.456 fΩ m² in r²SCAN. In r²SCAN and PBEsol and LAK and PBEsol+SOC this cell or the clean one lacks the second, refined self-consistent run, so their difference is less sure.", "r²SCAN": 0.099, "PBEsol": 0.092, "LAK": 0.104, "PBEsol+SOC": 0.088}, {"member": "Sc", "note": "The clean boundary has 0.456 fΩ m² in r²SCAN. In r²SCAN and PBEsol and LAK and PBEsol+SOC this cell or the clean one lacks the second, refined self-consistent run, so their difference is less sure.", "r²SCAN": 0.07, "PBEsol": 0.063, "LAK": 0.073, "PBEsol+SOC": 0.062}, {"member": "Si", "note": "The clean boundary has 0.456 fΩ m² in r²SCAN. In r²SCAN and PBEsol and LAK and PBEsol+SOC this cell or the clean one lacks the second, refined self-consistent run, so their difference is less sure. In the transmission's longer slab r²SCAN leaves a force of 0.10 eV/Å on a relaxed atom.", "r²SCAN": 0.112, "PBEsol": 0.107, "LAK": 0.117, "PBEsol+SOC": 0.102}, {"member": "Sn", "note": "The clean boundary has 0.456 fΩ m² in r²SCAN. In r²SCAN and PBEsol and LAK and PBEsol+SOC this cell or the clean one lacks the second, refined self-consistent run, so their difference is less sure.", "r²SCAN": 0.075, "PBEsol": 0.067, "LAK": 0.079, "PBEsol+SOC": 0.069}, {"member": "Ta", "note": "The clean boundary has 0.456 fΩ m² in r²SCAN. In r²SCAN and PBEsol and LAK and PBEsol+SOC this cell or the clean one lacks the second, refined self-consistent run, so their difference is less sure.", "r²SCAN": 0.077, "PBEsol": 0.073, "LAK": 0.081, "PBEsol+SOC": 0.074}, {"member": "Ti", "note": "The clean boundary has 0.456 fΩ m² in r²SCAN. In r²SCAN and PBEsol and LAK and PBEsol+SOC this cell or the clean one lacks the second, refined self-consistent run, so their difference is less sure.", "r²SCAN": 0.085, "PBEsol": 0.082, "LAK": 0.088, "PBEsol+SOC": 0.083}, {"member": "W", "note": "The clean boundary has 0.456 fΩ m² in r²SCAN. In r²SCAN and PBEsol and LAK and PBEsol+SOC this cell or the clean one lacks the second, refined self-consistent run, so their difference is less sure.", "r²SCAN": 0.073, "PBEsol": 0.069, "LAK": 0.076, "PBEsol+SOC": 0.07}, {"member": "Zn", "note": "The clean boundary has 0.456 fΩ m² in r²SCAN. In r²SCAN and PBEsol and LAK and PBEsol+SOC this cell or the clean one lacks the second, refined self-consistent run, so their difference is less sure.", "r²SCAN": 0.119, "PBEsol": 0.113, "LAK": 0.126, "PBEsol+SOC": 0.107}], "agreement": {"margin": 0.014, "PBEsol against r²SCAN": {"on_each_member's_sign": {"agree": 21, "disagree": 0, "too_close_to_tell": 3}, "on_each_pair's_order": {"agree": 209, "disagree": 0, "too_close_to_tell": 67}, "mean_difference": -0.00604, "mean_absolute_difference_as_percent_of_the_mean_size": 8.3, "mean_absolute_difference_in_changes_between_members_as_percent_of_their_mean_size": 11.0}, "LAK against r²SCAN": {"on_each_member's_sign": {"agree": 19, "disagree": 0, "too_close_to_tell": 3}, "on_each_pair's_order": {"agree": 182, "disagree": 0, "too_close_to_tell": 49}, "mean_difference": 0.00336, "mean_absolute_difference_as_percent_of_the_mean_size": 5.5, "mean_absolute_difference_in_changes_between_members_as_percent_of_their_mean_size": 6.7}, "PBEsol+SOC against r²SCAN": {"on_each_member's_sign": {"agree": 19, "disagree": 0, "too_close_to_tell": 3}, "on_each_pair's_order": {"agree": 177, "disagree": 0, "too_close_to_tell": 54}, "mean_difference": -0.0055, "mean_absolute_difference_as_percent_of_the_mean_size": 8.4, "mean_absolute_difference_in_changes_between_members_as_percent_of_their_mean_size": 13.6}, "LDA against r²SCAN": {"on_each_member's_sign": {"agree": 2, "disagree": 0}, "on_each_pair's_order": {"agree": 0, "disagree": 0, "too_close_to_tell": 1}, "mean_difference": -0.026, "mean_absolute_difference_as_percent_of_the_mean_size": 43.3, "mean_absolute_difference_in_changes_between_members_as_percent_of_their_mean_size": null}}}, {"quantity": "the added specific resistance at 3.03 guests per nm², in fΩ m²", "methods_and_checks": [{"for": ["Ag", "Al", "B", "C", "Cl", "Cu", "F", "H", "Mg", "Mo", "N", "O", "P", "Ru", "S", "Sc", "Si", "Sn", "Ta", "Ti", "W", "Zn"], "about": "Landauer transmission from plane-wave DFT, in r²SCAN, PBEsol, LAK (the meta-GGA of Lebeda, Aschebrock and Kümmel) and PBEsol+SOC (with spin–orbit coupling), across one flat, ordered boundary that r²SCAN relaxed from potentials' proposals. The resistance leaves out the perfect crystals' ballistic one. We found no usable measurement of what a known amount of an impurity adds to a boundary's resistance. On elemental metals' clean boundaries this method missed its lab check, as in earlier studies, since real polycrystals resisted up to several times as much. The guests are an ordered array, relaxed from the lowest site that a dilute search found."}, {"for": ["Co", "Mn"], "about": "The resistance leaves out the perfect crystals' ballistic one. We found no usable measurement of what a known amount of an impurity adds to a boundary's resistance. On elemental metals' clean boundaries this method missed its lab check, as in earlier studies, since real polycrystals resisted up to several times as much. The guests are an ordered array, relaxed from the lowest site that a dilute search found."}], "members": [{"member": "Ag", "note": "The clean boundary has 0.456 fΩ m² in r²SCAN. In r²SCAN and PBEsol and LAK and PBEsol+SOC this cell or the clean one lacks the second, refined self-consistent run, so their difference is less sure.", "r²SCAN": 0.141, "PBEsol": 0.129, "LAK": 0.155, "PBEsol+SOC": 0.142}, {"member": "Al", "note": "The clean boundary has 0.456 fΩ m² in r²SCAN. In r²SCAN and PBEsol and LAK and PBEsol+SOC this cell or the clean one lacks the second, refined self-consistent run, so their difference is less sure.", "r²SCAN": 0.332, "PBEsol": 0.316, "LAK": 0.353, "PBEsol+SOC": 0.292}, {"member": "B", "note": "The clean boundary has 0.456 fΩ m² in r²SCAN. In r²SCAN and PBEsol and LAK and PBEsol+SOC this cell or the clean one lacks the second, refined self-consistent run, so their difference is less sure. In the transmission's longer slab r²SCAN leaves a force of 0.10 eV/Å on a relaxed atom.", "r²SCAN": 0.016, "PBEsol": 0.016, "LAK": 0.01, "PBEsol+SOC": 0.029}, {"member": "C", "note": "The clean boundary has 0.456 fΩ m² in r²SCAN. In r²SCAN and PBEsol and LAK and PBEsol+SOC this cell or the clean one lacks the second, refined self-consistent run, so their difference is less sure. In the transmission's longer slab r²SCAN leaves a force of 0.10 eV/Å on a relaxed atom.", "r²SCAN": 0.038, "PBEsol": 0.04, "LAK": 0.033, "PBEsol+SOC": 0.057}, {"member": "Cl", "note": "The clean boundary has 0.458 fΩ m² in r²SCAN. In PBEsol+SOC this cell or the clean one lacks the second, refined self-consistent run, so their difference is less sure.", "r²SCAN": 0.138, "PBEsol": 0.126, "LAK": 0.146, "PBEsol+SOC": 0.129}, {"member": "Co", "r²SCAN": 0.175, "PBEsol": 0.103, "LDA": 0.086}, {"member": "Cu", "note": "The clean boundary has 0.456 fΩ m² in r²SCAN. In r²SCAN and PBEsol and LAK and PBEsol+SOC this cell or the clean one lacks the second, refined self-consistent run, so their difference is less sure. In the transmission's longer slab r²SCAN leaves a force of 0.11 eV/Å on a relaxed atom.", "r²SCAN": 0.284, "PBEsol": 0.271, "LAK": 0.301, "PBEsol+SOC": 0.264}, {"member": "F", "note": "The clean boundary has 0.458 fΩ m² in r²SCAN. From its start at the searched site the grains slid by 0.4 Å, and neighbours' distances changed by up to 0.6 Å. So the boundary has changed its form, and the added resistance includes that. In PBEsol+SOC this cell or the clean one lacks the second, refined self-consistent run, so their difference is less sure. In the transmission's longer slab r²SCAN leaves a force of 0.10 eV/Å on a relaxed atom.", "r²SCAN": 0.329, "PBEsol": 0.307, "LAK": 0.35, "PBEsol+SOC": 0.289}, {"member": "H", "note": "The clean boundary has 0.458 fΩ m² in r²SCAN.", "r²SCAN": -0.015, "PBEsol": -0.016, "LAK": -0.018, "PBEsol+SOC": -0.014}, {"member": "Mg", "note": "The clean boundary has 0.456 fΩ m² in r²SCAN. In r²SCAN and PBEsol and LAK and PBEsol+SOC this cell or the clean one lacks the second, refined self-consistent run, so their difference is less sure.", "r²SCAN": 0.198, "PBEsol": 0.188, "LAK": 0.208, "PBEsol+SOC": 0.198}, {"member": "Mn", "r²SCAN": 0.139, "PBEsol": 0.103, "LDA": 0.096}, {"member": "Mo", "note": "The clean boundary has 0.456 fΩ m² in r²SCAN. In r²SCAN and PBEsol and LAK and PBEsol+SOC this cell or the clean one lacks the second, refined self-consistent run, so their difference is less sure.", "r²SCAN": 0.198, "PBEsol": 0.189, "LAK": 0.208, "PBEsol+SOC": 0.189}, {"member": "N", "note": "The clean boundary has 0.458 fΩ m² in r²SCAN. From its start at the searched site the grains slid by 0.6 Å, and neighbours' distances changed by up to 0.7 Å. So the boundary has changed its form, and the added resistance includes that. In PBEsol+SOC this cell or the clean one lacks the second, refined self-consistent run, so their difference is less sure.", "r²SCAN": 0.179, "PBEsol": 0.167, "LAK": 0.186, "PBEsol+SOC": 0.171}, {"member": "O", "note": "The clean boundary has 0.458 fΩ m² in r²SCAN. From its start at the searched site the grains slid by 0.5 Å, and neighbours' distances changed by up to 0.6 Å. So the boundary has changed its form, and the added resistance includes that. In PBEsol+SOC this cell or the clean one lacks the second, refined self-consistent run, so their difference is less sure.", "r²SCAN": 0.212, "PBEsol": 0.195, "LAK": 0.227, "PBEsol+SOC": 0.198}, {"member": "P", "note": "The clean boundary has 0.456 fΩ m² in r²SCAN. In r²SCAN and PBEsol and LAK and PBEsol+SOC this cell or the clean one lacks the second, refined self-consistent run, so their difference is less sure. In the transmission's longer slab r²SCAN leaves a force of 0.10 eV/Å on a relaxed atom.", "r²SCAN": 0.257, "PBEsol": 0.245, "LAK": 0.271, "PBEsol+SOC": 0.221}, {"member": "Ru", "note": "The clean boundary has 0.456 fΩ m² in r²SCAN. In r²SCAN the guest hardly binds to this boundary, if at all, so it wouldn't gather there. Its site lies 2.7 Å from the plane, inside a grain. In r²SCAN and PBEsol and LAK and PBEsol+SOC this cell or the clean one lacks the second, refined self-consistent run, so their difference is less sure.", "r²SCAN": 0.066, "PBEsol": 0.063, "LAK": 0.067, "PBEsol+SOC": 0.064}, {"member": "S", "note": "The clean boundary has 0.456 fΩ m² in r²SCAN. From its start at the searched site the grains slid by 0.4 Å, and neighbours' distances changed by up to 0.6 Å. So the boundary has changed its form, and the added resistance includes that. In r²SCAN and PBEsol and LAK and PBEsol+SOC this cell or the clean one lacks the second, refined self-consistent run, so their difference is less sure.", "r²SCAN": 0.348, "PBEsol": 0.324, "LAK": 0.369, "PBEsol+SOC": 0.313}, {"member": "Sc", "note": "The clean boundary has 0.456 fΩ m² in r²SCAN. In r²SCAN and PBEsol and LAK and PBEsol+SOC this cell or the clean one lacks the second, refined self-consistent run, so their difference is less sure.", "r²SCAN": 0.175, "PBEsol": 0.164, "LAK": 0.179, "PBEsol+SOC": 0.174}, {"member": "Si", "note": "The clean boundary has 0.456 fΩ m² in r²SCAN. In r²SCAN and PBEsol and LAK and PBEsol+SOC this cell or the clean one lacks the second, refined self-consistent run, so their difference is less sure.", "r²SCAN": 0.287, "PBEsol": 0.275, "LAK": 0.301, "PBEsol+SOC": 0.252}, {"member": "Sn", "note": "The clean boundary has 0.456 fΩ m² in r²SCAN. In r²SCAN and PBEsol and LAK and PBEsol+SOC this cell or the clean one lacks the second, refined self-consistent run, so their difference is less sure. In the transmission's longer slab r²SCAN leaves a force of 0.10 eV/Å on a relaxed atom.", "r²SCAN": 0.181, "PBEsol": 0.169, "LAK": 0.189, "PBEsol+SOC": 0.185}, {"member": "Ta", "note": "The clean boundary has 0.456 fΩ m² in r²SCAN. In r²SCAN and PBEsol and LAK and PBEsol+SOC this cell or the clean one lacks the second, refined self-consistent run, so their difference is less sure.", "r²SCAN": 0.216, "PBEsol": 0.206, "LAK": 0.227, "PBEsol+SOC": 0.211}, {"member": "Ti", "note": "The clean boundary has 0.456 fΩ m² in r²SCAN. In r²SCAN and PBEsol and LAK and PBEsol+SOC this cell or the clean one lacks the second, refined self-consistent run, so their difference is less sure.", "r²SCAN": 0.226, "PBEsol": 0.218, "LAK": 0.234, "PBEsol+SOC": 0.223}, {"member": "W", "note": "The clean boundary has 0.456 fΩ m² in r²SCAN. In r²SCAN and PBEsol and LAK and PBEsol+SOC this cell or the clean one lacks the second, refined self-consistent run, so their difference is less sure.", "r²SCAN": 0.205, "PBEsol": 0.196, "LAK": 0.215, "PBEsol+SOC": 0.197}, {"member": "Zn", "note": "The clean boundary has 0.456 fΩ m² in r²SCAN. In r²SCAN and PBEsol and LAK and PBEsol+SOC this cell or the clean one lacks the second, refined self-consistent run, so their difference is less sure.", "r²SCAN": 0.321, "PBEsol": 0.303, "LAK": 0.346, "PBEsol+SOC": 0.28}], "agreement": {"margin": 0.014, "PBEsol against r²SCAN": {"on_each_member's_sign": {"agree": 24, "disagree": 0}, "on_each_pair's_order": {"agree": 249, "disagree": 2, "too_close_to_tell": 25}, "mean_difference": -0.0145, "mean_absolute_difference_as_percent_of_the_mean_size": 7.5, "mean_absolute_difference_in_changes_between_members_as_percent_of_their_mean_size": 11.5}, "LAK against r²SCAN": {"on_each_member's_sign": {"agree": 21, "disagree": 0, "too_close_to_tell": 1}, "on_each_pair's_order": {"agree": 213, "disagree": 0, "too_close_to_tell": 18}, "mean_difference": 0.0102, "mean_absolute_difference_as_percent_of_the_mean_size": 5.8, "mean_absolute_difference_in_changes_between_members_as_percent_of_their_mean_size": 8.2}, "PBEsol+SOC against r²SCAN": {"on_each_member's_sign": {"agree": 21, "disagree": 0, "too_close_to_tell": 1}, "on_each_pair's_order": {"agree": 205, "disagree": 0, "too_close_to_tell": 26}, "mean_difference": -0.0122, "mean_absolute_difference_as_percent_of_the_mean_size": 7.9, "mean_absolute_difference_in_changes_between_members_as_percent_of_their_mean_size": 17.4}, "LDA against r²SCAN": {"on_each_member's_sign": {"agree": 2, "disagree": 0}, "on_each_pair's_order": {"agree": 0, "disagree": 0, "too_close_to_tell": 1}, "mean_difference": -0.066, "mean_absolute_difference_as_percent_of_the_mean_size": 42.0, "mean_absolute_difference_in_changes_between_members_as_percent_of_their_mean_size": 127.8}}}, {"quantity": "the added specific resistance at 6.05 guests per nm², in fΩ m²", "methods_and_checks": [{"for": ["Ag", "Al", "B", "C", "Cl", "Cu", "F", "H", "Mg", "Mo", "N", "O", "P", "Ru", "S", "Sc", "Si", "Sn", "Ta", "Ti", "W", "Zn"], "about": "Landauer transmission from plane-wave DFT, in r²SCAN, PBEsol, LAK (the meta-GGA of Lebeda, Aschebrock and Kümmel) and PBEsol+SOC (with spin–orbit coupling), across one flat, ordered boundary that r²SCAN relaxed from potentials' proposals. The resistance leaves out the perfect crystals' ballistic one. We found no usable measurement of what a known amount of an impurity adds to a boundary's resistance. On elemental metals' clean boundaries this method missed its lab check, as in earlier studies, since real polycrystals resisted up to several times as much. The guests are an ordered array, relaxed from the lowest site that a dilute search found."}, {"for": ["Co", "Mn"], "about": "The resistance leaves out the perfect crystals' ballistic one. We found no usable measurement of what a known amount of an impurity adds to a boundary's resistance. On elemental metals' clean boundaries this method missed its lab check, as in earlier studies, since real polycrystals resisted up to several times as much. The guests are an ordered array, relaxed from the lowest site that a dilute search found."}], "members": [{"member": "Ag", "note": "The clean boundary has 0.456 fΩ m² in r²SCAN. In r²SCAN and PBEsol and LAK and PBEsol+SOC this cell or the clean one lacks the second, refined self-consistent run, so their difference is less sure.", "r²SCAN": 0.387, "PBEsol": 0.356, "LAK": 0.442, "PBEsol+SOC": 0.374}, {"member": "Al", "note": "The clean boundary has 0.456 fΩ m² in r²SCAN. In r²SCAN and PBEsol and LAK and PBEsol+SOC this cell or the clean one lacks the second, refined self-consistent run, so their difference is less sure. In the transmission's longer slab r²SCAN leaves a force of 0.11 eV/Å on a relaxed atom.", "r²SCAN": 0.624, "PBEsol": 0.588, "LAK": 0.664, "PBEsol+SOC": 0.522}, {"member": "B", "note": "The clean boundary has 0.456 fΩ m² in r²SCAN. From its start at the searched site the grains slid by 0.6 Å, and neighbours' distances changed by up to 0.8 Å. So the boundary has changed its form, and the added resistance includes that. In r²SCAN and PBEsol and LAK and PBEsol+SOC this cell or the clean one lacks the second, refined self-consistent run, so their difference is less sure. In the transmission's longer slab r²SCAN leaves a force of 0.12 eV/Å on a relaxed atom.", "r²SCAN": 0.495, "PBEsol": 0.471, "LAK": 0.529, "PBEsol+SOC": 0.413}, {"member": "C", "note": "The clean boundary has 0.456 fΩ m² in r²SCAN. From its start at the searched site the grains slid by 0.5 Å, and neighbours' distances changed by up to 0.6 Å. So the boundary has changed its form, and the added resistance includes that. In r²SCAN and PBEsol and LAK and PBEsol+SOC this cell or the clean one lacks the second, refined self-consistent run, so their difference is less sure. In the transmission's longer slab r²SCAN leaves a force of 0.12 eV/Å on a relaxed atom.", "r²SCAN": 0.468, "PBEsol": 0.451, "LAK": 0.492, "PBEsol+SOC": 0.396}, {"member": "Cl", "note": "The clean boundary has 0.458 fΩ m² in r²SCAN.", "r²SCAN": 0.34, "PBEsol": 0.323, "LAK": 0.359, "PBEsol+SOC": 0.323}, {"member": "Co", "r²SCAN": 0.335, "PBEsol": 0.186, "LDA": 0.149}, {"member": "Cu", "note": "The clean boundary has 0.456 fΩ m² in r²SCAN. In r²SCAN and PBEsol and LAK and PBEsol+SOC this cell or the clean one lacks the second, refined self-consistent run, so their difference is less sure. In the transmission's longer slab r²SCAN leaves a force of 0.14 eV/Å on a relaxed atom.", "r²SCAN": 0.532, "PBEsol": 0.509, "LAK": 0.571, "PBEsol+SOC": 0.495}, {"member": "F", "note": "The clean boundary has 0.458 fΩ m² in r²SCAN. From its start at the searched site the grains slid by 1.2 Å, and neighbours' distances changed by up to 0.9 Å. So the boundary has changed its form, and the added resistance includes that. In the transmission's longer slab r²SCAN leaves a force of 0.11 eV/Å on a relaxed atom.", "r²SCAN": 0.336, "PBEsol": 0.305, "LAK": 0.361, "PBEsol+SOC": 0.282}, {"member": "H", "note": "The clean boundary has 0.458 fΩ m² in r²SCAN. In the transmission's longer slab r²SCAN leaves a force of 0.10 eV/Å on a relaxed atom.", "r²SCAN": -0.02, "PBEsol": -0.02, "LAK": -0.024, "PBEsol+SOC": -0.014}, {"member": "Mg", "note": "The clean boundary has 0.456 fΩ m² in r²SCAN. In r²SCAN and PBEsol and LAK and PBEsol+SOC this cell or the clean one lacks the second, refined self-consistent run, so their difference is less sure. In the transmission's longer slab r²SCAN leaves a force of 0.10 eV/Å on a relaxed atom.", "r²SCAN": 0.507, "PBEsol": 0.474, "LAK": 0.556, "PBEsol+SOC": 0.489}, {"member": "Mn", "r²SCAN": 0.348, "PBEsol": 0.285, "LDA": 0.276}, {"member": "Mo", "note": "The clean boundary has 0.456 fΩ m² in r²SCAN. In r²SCAN and PBEsol and LAK and PBEsol+SOC this cell or the clean one lacks the second, refined self-consistent run, so their difference is less sure.", "r²SCAN": 0.524, "PBEsol": 0.49, "LAK": 0.575, "PBEsol+SOC": 0.513}, {"member": "N", "note": "The clean boundary has 0.458 fΩ m² in r²SCAN. In the transmission's longer slab r²SCAN leaves a force of 0.11 eV/Å on a relaxed atom.", "r²SCAN": 0.258, "PBEsol": 0.243, "LAK": 0.275, "PBEsol+SOC": 0.241}, {"member": "O", "note": "The clean boundary has 0.458 fΩ m² in r²SCAN. From its start at the searched site the grains slid by 0.8 Å, and neighbours' distances changed by up to 0.8 Å. So the boundary has changed its form, and the added resistance includes that. In the transmission's longer slab r²SCAN leaves a force of 0.11 eV/Å on a relaxed atom.", "r²SCAN": 0.219, "PBEsol": 0.2, "LAK": 0.233, "PBEsol+SOC": 0.202}, {"member": "P", "note": "The clean boundary has 0.456 fΩ m² in r²SCAN. From its start at the searched site the grains slid by 0.6 Å, and neighbours' distances changed by up to 0.4 Å. So the boundary has changed its form, and the added resistance includes that. In r²SCAN and PBEsol and LAK and PBEsol+SOC this cell or the clean one lacks the second, refined self-consistent run, so their difference is less sure. In the transmission's longer slab r²SCAN leaves a force of 0.11 eV/Å on a relaxed atom.", "r²SCAN": 0.387, "PBEsol": 0.367, "LAK": 0.411, "PBEsol+SOC": 0.346}, {"member": "Ru", "note": "The clean boundary has 0.456 fΩ m² in r²SCAN. In r²SCAN the guest hardly binds to this boundary, if at all, so it wouldn't gather there. Its site lies 2.7 Å from the plane, inside a grain. In r²SCAN and PBEsol and LAK and PBEsol+SOC this cell or the clean one lacks the second, refined self-consistent run, so their difference is less sure. In the transmission's longer slab r²SCAN leaves a force of 0.10 eV/Å on a relaxed atom.", "r²SCAN": 0.122, "PBEsol": 0.119, "LAK": 0.126, "PBEsol+SOC": 0.118}, {"member": "S", "note": "The clean boundary has 0.456 fΩ m² in r²SCAN. In r²SCAN and PBEsol and LAK and PBEsol+SOC this cell or the clean one lacks the second, refined self-consistent run, so their difference is less sure. In the transmission's longer slab r²SCAN leaves a force of 0.11 eV/Å on a relaxed atom.", "r²SCAN": 0.456, "PBEsol": 0.418, "LAK": 0.48, "PBEsol+SOC": 0.383}, {"member": "Sc", "note": "The clean boundary has 0.456 fΩ m² in r²SCAN. In r²SCAN and PBEsol and LAK and PBEsol+SOC this cell or the clean one lacks the second, refined self-consistent run, so their difference is less sure.", "r²SCAN": 0.477, "PBEsol": 0.44, "LAK": 0.511, "PBEsol+SOC": 0.46}, {"member": "Si", "note": "The clean boundary has 0.456 fΩ m² in r²SCAN. From its start at the searched site the grains slid by 0.4 Å, and neighbours' distances changed by up to 0.2 Å. So the boundary has changed its form, and the added resistance includes that. In r²SCAN and PBEsol and LAK and PBEsol+SOC this cell or the clean one lacks the second, refined self-consistent run, so their difference is less sure. In the transmission's longer slab r²SCAN leaves a force of 0.10 eV/Å on a relaxed atom.", "r²SCAN": 0.488, "PBEsol": 0.462, "LAK": 0.519, "PBEsol+SOC": 0.422}, {"member": "Sn", "note": "The clean boundary has 0.456 fΩ m² in r²SCAN. In r²SCAN and PBEsol and LAK and PBEsol+SOC this cell or the clean one lacks the second, refined self-consistent run, so their difference is less sure. In the transmission's longer slab r²SCAN leaves a force of 0.11 eV/Å on a relaxed atom.", "r²SCAN": 0.497, "PBEsol": 0.45, "LAK": 0.55, "PBEsol+SOC": 0.473}, {"member": "Ta", "note": "The clean boundary has 0.456 fΩ m² in r²SCAN. In r²SCAN and PBEsol and LAK and PBEsol+SOC this cell or the clean one lacks the second, refined self-consistent run, so their difference is less sure. In the transmission's longer slab r²SCAN leaves a force of 0.10 eV/Å on a relaxed atom.", "r²SCAN": 0.681, "PBEsol": 0.622, "LAK": 0.769, "PBEsol+SOC": 0.658}, {"member": "Ti", "note": "The clean boundary has 0.456 fΩ m² in r²SCAN. In r²SCAN and PBEsol and LAK and PBEsol+SOC this cell or the clean one lacks the second, refined self-consistent run, so their difference is less sure. In the transmission's longer slab r²SCAN leaves a force of 0.10 eV/Å on a relaxed atom.", "r²SCAN": 0.699, "PBEsol": 0.658, "LAK": 0.769, "PBEsol+SOC": 0.688}, {"member": "W", "note": "The clean boundary has 0.456 fΩ m² in r²SCAN. In r²SCAN and PBEsol and LAK and PBEsol+SOC this cell or the clean one lacks the second, refined self-consistent run, so their difference is less sure.", "r²SCAN": 0.585, "PBEsol": 0.542, "LAK": 0.652, "PBEsol+SOC": 0.574}, {"member": "Zn", "note": "The clean boundary has 0.456 fΩ m² in r²SCAN. In r²SCAN and PBEsol and LAK and PBEsol+SOC this cell or the clean one lacks the second, refined self-consistent run, so their difference is less sure. In the transmission's longer slab r²SCAN leaves a force of 0.12 eV/Å on a relaxed atom.", "r²SCAN": 0.553, "PBEsol": 0.515, "LAK": 0.599, "PBEsol+SOC": 0.461}], "agreement": {"margin": 0.014, "PBEsol against r²SCAN": {"on_each_member's_sign": {"agree": 24, "disagree": 0}, "on_each_pair's_order": {"agree": 253, "disagree": 1, "too_close_to_tell": 22}, "mean_difference": -0.0352, "mean_absolute_difference_as_percent_of_the_mean_size": 8.2, "mean_absolute_difference_in_changes_between_members_as_percent_of_their_mean_size": 13.8}, "LAK against r²SCAN": {"on_each_member's_sign": {"agree": 22, "disagree": 0}, "on_each_pair's_order": {"agree": 218, "disagree": 0, "too_close_to_tell": 13}, "mean_difference": 0.0365, "mean_absolute_difference_as_percent_of_the_mean_size": 8.4, "mean_absolute_difference_in_changes_between_members_as_percent_of_their_mean_size": 13.1}, "PBEsol+SOC against r²SCAN": {"on_each_member's_sign": {"agree": 21, "disagree": 0, "too_close_to_tell": 1}, "on_each_pair's_order": {"agree": 209, "disagree": 5, "too_close_to_tell": 17}, "mean_difference": -0.0362, "mean_absolute_difference_as_percent_of_the_mean_size": 8.4, "mean_absolute_difference_in_changes_between_members_as_percent_of_their_mean_size": 18.0}, "LDA against r²SCAN": {"on_each_member's_sign": {"agree": 2, "disagree": 0}, "on_each_pair's_order": {"agree": 0, "disagree": 0, "too_close_to_tell": 1}, "mean_difference": -0.129, "mean_absolute_difference_as_percent_of_the_mean_size": 37.8, "mean_absolute_difference_in_changes_between_members_as_percent_of_their_mean_size": null}}}]}